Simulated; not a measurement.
{"material": "amorphous Nd₀.₇Dy₀.₃O₁.₅ on InAs", "family": "amorphous insulators on silicon, germanium and other cubic channels", "design": {"channel": "InAs", "host": "Nd", "guest": "Dy", "share": 0.3, "nitrogen": 0}, "what": "one periodic stack of partly crystallised Nd₀.₇Dy₀.₃O₁.₅ and InAs(001), with two interfaces", "formula": "Dy17In48Nd39As40O96", "method": "A stack is periodic, with two abrupt interfaces on InAs(001), and has no native oxide, interlayer, hydrogen or fixed charge. Both of the channel's faces end in In. The insulator has just enough extra anions to take the electrons of the faces' cut bonds. The insulator was melted and quenched between the faces by the learned potential PET-MAD, with every mass set to 25 u, under restraints that keep the channel whole, its back bonds free of anions, the anions apart and the film unpolarised. Then r²SCAN relaxed it for up to about eight steps at one k-point, with the channel's inner planes held, and lined up the two sides by the potentials at their atoms. The insulator's edges are medians over 6 cells of the glass alone, which PET-MAD quenched and r²SCAN relaxed. They are from PBE0 with 1/ε∞ of exact exchange, in one snapshot of PET-MAD's zero-point and 300 K vibrations. The channel's edges are HSE06's at r²SCAN's lattice, with the valence edge raised as spin–orbit coupling raises r²SCAN's. The code is our DFT code, but for the channel's lattice and spin–orbit shift and the glass's ε∞, which are VASP's.", "check_against_measurements": {"summary": "This method failed its check, against internal photoemission from one group on 12 channels and photoemission from seven groups on silicon. Between channels, a change in the insulator's conduction edge over the channel's valence edge was 0.68 eV off (root mean square), where 0.5 was allowed and predicting no change gives 0.70. A change of insulator was 0.69 eV off for electrons, against 0.64, and 0.87 for holes, against 0.92. Without silica, both were about twice as far off as predicting no change. Against internal photoemission, the conduction edges of insulators other than silica lay 0.5 eV too low on silicon, on average, and 0.5 eV too high on germanium. Barriers for holes were 0.7 eV too high on average, and Al₂O₃'s and HfO₂'s on silicon 0.9 to 2.3 eV too high. Nine of the alloy channels weren't compared, SiGe among them. The channel's gap, which the barrier for electrons subtracts, is unchecked, as are the density, the permittivity and the bonds.", "properties": {}}, "known_limit": "Where our DFT code holds a lanthanide's 4f shell in the core, it uses pslibrary's PAW files with an added f projector. That projector was set by agreement with VASP, so a repeat in VASP isn't wholly independent.", "caveats": ["The potential feels no long-range field, and it sets where the ions near the interface end up, and so the interface's dipole. Melting eight pairs again in r²SCAN moved their mean barriers by up to 0.7 eV, and the standard errors leave that out.", "A stack has a gap if r²SCAN gives it over 0.3 eV at its one k-point. The others are averaged in, and the mean is unsound if they are the majority.", "The learned potential treated Dy as Y. DFT has Dy with its 4f shell in the core, so the edges leave out any 4f levels.", "The learned potential treated Nd as La. DFT has Nd with its 4f shell in the core, so the edges leave out any 4f levels.", "By our own rule, a cell is partly crystallised if its cations' strongest Bragg peak is over half a perfect crystal's. Glassy ones have 0.15 to 0.4 of it, and some lie between.", "The hybrid's gaps of these glasses can miss those of real films by about 2 eV either way. Silica's is 9.9 eV against a measured 8.9 (Afanas'ev and Stesmans, 2000)."], "this_stack": {"electron_barrier_ev": 3.033, "hole_barrier_ev": 1.755, "r2scan_gap_at_one_k_point_ev": 1.262}, "mean_of_all_stacks": {"electron_barrier_ev": 3.007, "hole_barrier_ev": 1.781, "percent_with_a_gap": 100.0}, "partly_crystallised": true, "strongest_bragg_peak_of_the_cations": 0.698, "mean_atom_of_the_channel_faces": {"bonds_to_insulator_anions": 2.188, "bonds_to_insulator_cations": 0.0, "bonds_along_the_face": 0.0, "share_with_under_four_bonds": 0.125}, "largest_force_left_ev_angstrom": 0.32, "quench_ps": 13.8, "structure_from_learned_potential": {"lattice_angstrom": [[12.219, 0.0, 0.0], [0.0, 12.219, 0.0], [0.0, 0.0, 34.248]], "sites_fractional": [["In", 0.0208, 0.0381, 0.4462], ["In", 0.2225, 0.2588, 0.4649], ["In", 0.9733, 0.4834, 0.4505], ["In", 0.286, 0.785, 0.4387], ["In", 0.4987, 0.0017, 0.4371], ["In", 0.7775, 0.269, 0.4456], ["In", 0.5733, 0.5313, 0.4595], ["In", 0.7398, 0.7562, 0.4441], ["As", 0.1327, 0.3866, 0.4084], ["As", 0.3657, 0.1431, 0.4054], ["As", 0.1241, 0.8855, 0.4031], ["As", 0.3964, 0.6242, 0.4057], ["As", 0.63, 0.3814, 0.4057], ["As", 0.8854, 0.1368, 0.3996], ["As", 0.6341, 0.8837, 0.3968], ["As", 0.8706, 0.6245, 0.403], ["In", 0.0134, 0.2628, 0.3565], ["In", 0.2573, 0.0091, 0.3572], ["In", 0.0007, 0.751, 0.3577], ["In", 0.2604, 0.5098, 0.3585], ["In", 0.5, 0.2526, 0.3585], ["In", 0.7608, 0.01, 0.3546], ["In", 0.5026, 0.7508, 0.3557], ["In", 0.7501, 0.5008, 0.3563], ["As", 0.125, 0.125, 0.3122], ["As", 0.375, 0.375, 0.3122], ["As", 0.125, 0.625, 0.3122], ["As", 0.375, 0.875, 0.3122], ["As", 0.625, 0.125, 0.3122], ["As", 0.875, 0.375, 0.3122], ["As", 0.625, 0.625, 0.3122], ["As", 0.875, 0.875, 0.3122], ["In", 0.0, 0.0, 0.2676], ["In", 0.25, 0.25, 0.2676], ["In", 0.0, 0.5, 0.2676], ["In", 0.25, 0.75, 0.2676], ["In", 0.5, 0.0, 0.2676], ["In", 0.75, 0.25, 0.2676], ["In", 0.5, 0.5, 0.2676], ["In", 0.75, 0.75, 0.2676], ["As", 0.125, 0.375, 0.223], ["As", 0.375, 0.125, 0.223], ["As", 0.125, 0.875, 0.223], ["As", 0.375, 0.625, 0.223], ["As", 0.625, 0.375, 0.223], ["As", 0.875, 0.125, 0.223], ["As", 0.625, 0.875, 0.223], ["As", 0.875, 0.625, 0.223], ["In", 0.0, 0.25, 0.1784], ["In", 0.25, 0.0, 0.1784], ["In", 0.0, 0.75, 0.1784], ["In", 0.25, 0.5, 0.1784], ["In", 0.5, 0.25, 0.1784], ["In", 0.75, 0.0, 0.1784], ["In", 0.5, 0.75, 0.1784], ["In", 0.75, 0.5, 0.1784], ["As", 0.125, 0.125, 0.1338], ["As", 0.375, 0.375, 0.1338], ["As", 0.125, 0.625, 0.1338], ["As", 0.375, 0.875, 0.1338], ["As", 0.625, 0.125, 0.1338], ["As", 0.875, 0.375, 0.1338], ["As", 0.625, 0.625, 0.1338], ["As", 0.875, 0.875, 0.1338], ["In", 0.0051, 0.9985, 0.091], ["In", 0.2536, 0.2435, 0.0877], ["In", 0.0027, 0.5031, 0.0868], ["In", 0.2565, 0.7464, 0.0877], ["In", 0.4956, 0.0055, 0.0888], ["In", 0.7486, 0.2531, 0.0903], ["In", 0.4997, 0.5034, 0.0895], ["In", 0.7626, 0.741, 0.0885], ["As", 0.1494, 0.3902, 0.0418], ["As", 0.357, 0.1023, 0.0418], ["As", 0.1296, 0.8768, 0.0467], ["As", 0.3907, 0.6292, 0.0382], ["As", 0.6245, 0.3766, 0.0462], ["As", 0.8943, 0.143, 0.0495], ["As", 0.6413, 0.8841, 0.0475], ["As", 0.882, 0.6227, 0.0395], ["In", 0.9968, 0.2894, 0.0043], ["In", 0.2317, 0.9371, 0.9823], ["In", 0.0183, 0.756, 0.9963], ["In", 0.3398, 0.4426, 0.0002], ["In", 0.477, 0.2546, 0.0107], ["In", 0.7916, 0.9996, 0.0095], ["In", 0.5519, 0.7337, 0.0012], ["In", 0.7386, 0.4924, 0.9948], ["O", 0.5739, 0.8293, 0.951], ["Dy", 0.0535, 0.2949, 0.8943], ["Nd", 0.0668, 0.7728, 0.7488], ["O", 0.8724, 0.496, 0.5648], ["O", 0.4077, 0.6256, 0.7809], ["O", 0.901, 0.41, 0.6457], ["Nd", 0.0766, 0.0267, 0.8207], ["Nd", 0.2706, 0.5252, 0.7482], ["O", 0.4753, 0.9015, 0.729], ["O", 0.8774, 0.3778, 0.8894], ["O", 0.6864, 0.4921, 0.5041], ["O", 0.7059, 0.1621, 0.7205], ["O", 0.1308, 0.4636, 0.8841], ["Nd", 0.0436, 0.0744, 0.5511], ["Nd", 0.5337, 0.7761, 0.884], ["Nd", 0.5968, 0.023, 0.6855], ["Nd", 0.2746, 0.7653, 0.5568], ["Nd", 0.5429, 0.2105, 0.5169], ["Nd", 0.8375, 0.0533, 0.6267], ["O", 0.2553, 0.9802, 0.6737], ["O", 0.7117, 0.9131, 0.7295], ["O", 0.2177, 0.8868, 0.7621], ["O", 0.1284, 0.4734, 0.6227], ["O", 0.6682, 0.6647, 0.7493], ["Nd", 0.0885, 0.0522, 0.6953], ["Nd", 0.776, 0.2649, 0.9387], ["O", 0.6776, 0.4267, 0.9363], ["Nd", 0.2991, 0.0534, 0.8889], ["Nd", 0.8163, 0.0389, 0.7639], ["O", 0.9556, 0.1585, 0.8639], ["O", 0.6789, 0.2295, 0.8805], ["O", 0.3785, 0.4715, 0.6913], ["O", 0.4701, 0.7107, 0.5574], ["O", 0.3542, 0.2059, 0.501], ["Nd", 0.825, 0.3076, 0.5443], ["O", 0.4226, 0.4154, 0.6025], ["O", 0.3741, 0.4497, 0.9411], ["Dy", 0.2961, 0.523, 0.8921], ["O", 0.2174, 0.1715, 0.7296], ["Nd", 0.1179, 0.79, 0.9037], ["O", 0.4567, 0.6716, 0.6547], ["Nd", 0.348, 0.8135, 0.6823], ["Nd", 0.5887, 0.0835, 0.8415], ["O", 0.5465, 0.2018, 0.9578], ["O", 0.1753, 0.7754, 0.9663], ["Nd", 0.2797, 0.5285, 0.4885], ["O", 0.9839, 0.5886, 0.4981], ["O", 0.6622, 0.8916, 0.5539], ["Nd", 0.8087, 0.513, 0.7671], ["O", 0.1574, 0.6475, 0.7939], ["O", 0.387, 0.8969, 0.469], ["O", 0.0592, 0.7158, 0.5631], ["Nd", 0.8063, 0.77, 0.6958], ["O", 0.992, 0.8786, 0.6936], ["O", 0.1343, 0.9819, 0.9322], ["Nd", 0.5993, 0.7849, 0.6127], ["Nd", 0.0637, 0.5177, 0.5591], ["O", 0.943, 0.3771, 0.8035], ["O", 0.1821, 0.6527, 0.7039], ["Nd", 0.0283, 0.7877, 0.5008], ["Nd", 0.0204, 0.528, 0.6859], ["O", 0.0131, 0.9765, 0.6095], ["Nd", 0.3073, 0.5563, 0.6325], ["O", 0.8264, 0.7842, 0.4955], ["O", 0.4576, 0.3725, 0.7756], ["Dy", 0.5467, 0.0129, 0.9502], ["Dy", 0.7915, 0.5437, 0.6225], ["O", 0.2408, 0.7539, 0.6239], ["O", 0.6827, 0.6444, 0.9763], ["O", 0.6064, 0.6964, 0.4776], ["O", 0.4533, 0.4683, 0.4983], ["O", 0.456, 0.1865, 0.5771], ["O", 0.8401, 0.0971, 0.5611], ["O", 0.2641, 0.5653, 0.5553], ["O", 0.0117, 0.2716, 0.5726], ["O", 0.9569, 0.1753, 0.6675], ["Nd", 0.3279, 0.2723, 0.8185], ["O", 0.9932, 0.2171, 0.9484], ["Dy", 0.6083, 0.2656, 0.7621], ["O", 0.5779, 0.0187, 0.4916], ["O", 0.4828, 0.8394, 0.8214], ["O", 0.3667, 0.9905, 0.9528], ["O", 0.3897, 0.9316, 0.5527], ["O", 0.858, 0.3728, 0.9872], ["Dy", 0.5961, 0.8243, 0.77], ["O", 0.2585, 0.0901, 0.8122], ["O", 0.7157, 0.9198, 0.8113], ["O", 0.7447, 0.0417, 0.952], ["Dy", 0.8468, 0.8128, 0.8368], ["O", 0.8794, 0.6282, 0.8303], ["O", 0.7252, 0.9085, 0.648], ["O", 0.1381, 0.1174, 0.4801], ["O", 0.1987, 0.9049, 0.8556], ["O", 0.9567, 0.8922, 0.7913], ["O", 0.6347, 0.3264, 0.5615], ["Nd", 0.3032, 0.7736, 0.8146], ["O", 0.4401, 0.1915, 0.8677], ["Dy", 0.2914, 0.0248, 0.5108], ["O", 0.2, 0.2092, 0.8783], ["O", 0.9416, 0.9821, 0.4964], ["Nd", 0.3399, 0.0352, 0.7548], ["Dy", 0.0483, 0.303, 0.6326], ["Nd", 0.5695, 0.5471, 0.6943], ["Dy", 0.7932, 0.6149, 0.5243], ["Nd", 0.3574, 0.0499, 0.6153], ["O", 0.2175, 0.7087, 0.4878], ["O", 0.4761, 0.9175, 0.6426], ["Nd", 0.0495, 0.5188, 0.8272], ["O", 0.9133, 0.904, 0.9811], ["O", 0.9249, 0.6423, 0.733], ["O", 0.6907, 0.6293, 0.5767], ["O", 0.9579, 0.708, 0.94], ["O", 0.6962, 0.4346, 0.8211], ["Nd", 0.0512, 0.7977, 0.6273], ["O", 0.661, 0.4259, 0.6482], ["Nd", 0.9553, 0.0337, 0.9252], ["O", 0.1576, 0.9124, 0.5268], ["O", 0.1771, 0.3944, 0.791], ["O", 0.4636, 0.1711, 0.6642], ["O", 0.4888, 0.1364, 0.7821], ["Dy", 0.8224, 0.2808, 0.8389], ["Nd", 0.2869, 0.2922, 0.5666], ["O", 0.9226, 0.6629, 0.645], ["Nd", 0.5374, 0.5213, 0.5571], ["O", 0.7306, 0.7521, 0.8844], ["O", 0.7253, 0.1752, 0.8005], ["O", 0.2986, 0.6958, 0.879], ["O", 0.001, 0.1221, 0.7617], ["O", 0.9175, 0.394, 0.7251], ["O", 0.8919, 0.3563, 0.4784], ["Dy", 0.5635, 0.2837, 0.6196], ["O", 0.1879, 0.3776, 0.511], ["O", 0.2312, 0.1113, 0.5636], ["Dy", 0.525, 0.8455, 0.518], ["O", 0.5218, 0.9774, 0.8911], ["Dy", 0.5155, 0.5102, 0.8128], ["O", 0.6915, 0.6612, 0.6604], ["Dy", 0.0536, 0.3013, 0.7539], ["Nd", 0.7873, 0.7849, 0.9467], ["Nd", 0.3133, 0.2863, 0.6877], ["O", 0.4014, 0.4285, 0.8547], ["Dy", 0.788, 0.309, 0.684], ["O", 0.57, 0.5931, 0.8672], ["Dy", 0.7633, 0.9985, 0.5161], ["Nd", 0.5142, 0.3328, 0.9067], ["O", 0.9538, 0.8952, 0.8791], ["O", 0.6829, 0.4067, 0.7296], ["Nd", 0.7491, 0.5417, 0.8794], ["O", 0.2224, 0.2354, 0.6326], ["O", 0.1471, 0.3893, 0.7063], ["O", 0.7081, 0.187, 0.6391], ["O", 0.7314, 0.187, 0.4967]]}, "structure_after_r2scan": {"lattice_angstrom": [[12.219, 0.0, 0.0], [0.0, 12.219, 0.0], [0.0, 0.0, 34.248]], "sites_fractional": [["In", 0.0101, 0.025, 0.4481], ["In", 0.2071, 0.2514, 0.4677], ["In", 0.9628, 0.4745, 0.4518], ["In", 0.2743, 0.7763, 0.4408], ["In", 0.4877, 0.9947, 0.4388], ["In", 0.7647, 0.2631, 0.4464], ["In", 0.5524, 0.5335, 0.4581], ["In", 0.7288, 0.7482, 0.4454], ["As", 0.1261, 0.3811, 0.4099], ["As", 0.3601, 0.1397, 0.4058], ["As", 0.1181, 0.8801, 0.403], ["As", 0.3884, 0.6216, 0.4054], ["As", 0.6204, 0.3787, 0.4057], ["As", 0.8798, 0.1322, 0.401], ["As", 0.6297, 0.8833, 0.398], ["As", 0.8631, 0.6187, 0.4036], ["In", 0.0083, 0.2577, 0.3581], ["In", 0.2534, 0.0052, 0.3582], ["In", 0.9951, 0.7453, 0.3588], ["In", 0.2548, 0.5045, 0.3596], ["In", 0.4961, 0.248, 0.3592], ["In", 0.7571, 0.0071, 0.3555], ["In", 0.5005, 0.7491, 0.357], ["In", 0.7446, 0.4949, 0.3571], ["As", 0.125, 0.125, 0.3122], ["As", 0.375, 0.375, 0.3122], ["As", 0.125, 0.625, 0.3122], ["As", 0.375, 0.875, 0.3122], ["As", 0.625, 0.125, 0.3122], ["As", 0.875, 0.375, 0.3122], ["As", 0.625, 0.625, 0.3122], ["As", 0.875, 0.875, 0.3122], ["In", 0.0, 0.0, 0.2676], ["In", 0.25, 0.25, 0.2676], ["In", 0.0, 0.5, 0.2676], ["In", 0.25, 0.75, 0.2676], ["In", 0.5, 0.0, 0.2676], ["In", 0.75, 0.25, 0.2676], ["In", 0.5, 0.5, 0.2676], ["In", 0.75, 0.75, 0.2676], ["As", 0.125, 0.375, 0.223], ["As", 0.375, 0.125, 0.223], ["As", 0.125, 0.875, 0.223], ["As", 0.375, 0.625, 0.223], ["As", 0.625, 0.375, 0.223], ["As", 0.875, 0.125, 0.223], ["As", 0.625, 0.875, 0.223], ["As", 0.875, 0.625, 0.223], ["In", 0.0, 0.25, 0.1784], ["In", 0.25, 0.0, 0.1784], ["In", 0.0, 0.75, 0.1784], ["In", 0.25, 0.5, 0.1784], ["In", 0.5, 0.25, 0.1784], ["In", 0.75, 0.0, 0.1784], ["In", 0.5, 0.75, 0.1784], ["In", 0.75, 0.5, 0.1784], ["As", 0.125, 0.125, 0.1338], ["As", 0.375, 0.375, 0.1338], ["As", 0.125, 0.625, 0.1338], ["As", 0.375, 0.875, 0.1338], ["As", 0.625, 0.125, 0.1338], ["As", 0.875, 0.375, 0.1338], ["As", 0.625, 0.625, 0.1338], ["As", 0.875, 0.875, 0.1338], ["In", 0.0028, 1.0, 0.09], ["In", 0.2558, 0.2427, 0.0871], ["In", 0.9985, 0.5057, 0.0863], ["In", 0.251, 0.7521, 0.087], ["In", 0.4952, 0.0043, 0.0879], ["In", 0.7467, 0.2534, 0.0892], ["In", 0.4962, 0.5046, 0.0889], ["In", 0.7618, 0.7413, 0.0866], ["As", 0.1345, 0.3789, 0.0388], ["As", 0.35, 0.0979, 0.04], ["As", 0.125, 0.8779, 0.0444], ["As", 0.3934, 0.6371, 0.037], ["As", 0.6161, 0.3767, 0.044], ["As", 0.8837, 0.1345, 0.0471], ["As", 0.6348, 0.8805, 0.0437], ["As", 0.8728, 0.6134, 0.0381], ["In", 0.9768, 0.2771, 0.999], ["In", 0.2241, 0.9198, 0.9772], ["In", 0.0143, 0.7447, 0.996], ["In", 0.2886, 0.4851, 0.9977], ["In", 0.4954, 0.227, 0.0116], ["In", 0.7856, 0.9905, 0.0034], ["In", 0.5579, 0.7319, 0.9936], ["In", 0.7206, 0.4775, 0.9863], ["O", 0.5818, 0.8202, 0.9423], ["Dy", 0.0295, 0.2713, 0.8887], ["Nd", 0.0516, 0.7519, 0.7455], ["O", 0.8603, 0.4765, 0.5641], ["O", 0.3738, 0.6001, 0.7793], ["O", 0.8861, 0.3908, 0.6446], ["Nd", 0.0622, 0.0192, 0.8175], ["Nd", 0.2477, 0.5058, 0.744], ["O", 0.464, 0.8914, 0.7249], ["O", 0.8536, 0.3507, 0.8856], ["O", 0.6668, 0.4955, 0.5016], ["O", 0.6915, 0.1393, 0.7199], ["O", 0.1159, 0.4303, 0.8784], ["Nd", 0.0312, 0.0572, 0.5521], ["Nd", 0.5592, 0.7744, 0.8698], ["Nd", 0.5849, 0.0035, 0.6833], ["Nd", 0.2617, 0.7528, 0.5573], ["Nd", 0.5306, 0.1983, 0.5175], ["Nd", 0.8253, 0.0383, 0.625], ["O", 0.225, 0.9506, 0.662], ["O", 0.7016, 0.8879, 0.7289], ["O", 0.2119, 0.8557, 0.7559], ["O", 0.1126, 0.4602, 0.6217], ["O", 0.6258, 0.6235, 0.7514], ["Nd", 0.0742, 0.0297, 0.6927], ["Nd", 0.7579, 0.2464, 0.9331], ["O", 0.6546, 0.4128, 0.9305], ["Nd", 0.278, 0.0303, 0.8827], ["Nd", 0.7997, 0.0147, 0.7631], ["O", 0.9308, 0.1294, 0.8603], ["O", 0.6487, 0.2183, 0.8765], ["O", 0.3613, 0.4508, 0.6894], ["O", 0.4572, 0.6962, 0.5572], ["O", 0.3415, 0.1993, 0.5018], ["Nd", 0.8171, 0.289, 0.5448], ["O", 0.4108, 0.4029, 0.5988], ["O", 0.3432, 0.4328, 0.9449], ["Dy", 0.2741, 0.4973, 0.8897], ["O", 0.2125, 0.137, 0.7248], ["Nd", 0.1047, 0.7739, 0.9025], ["O", 0.4426, 0.6549, 0.6538], ["Nd", 0.3379, 0.8022, 0.6777], ["Nd", 0.5622, 0.0799, 0.8388], ["O", 0.5454, 0.1881, 0.9561], ["O", 0.1727, 0.7563, 0.9657], ["Nd", 0.2652, 0.5191, 0.4926], ["O", 0.9758, 0.5786, 0.4988], ["O", 0.6494, 0.8767, 0.5537], ["Nd", 0.7868, 0.4985, 0.7633], ["O", 0.132, 0.6247, 0.7884], ["O", 0.3751, 0.8903, 0.4692], ["O", 0.0499, 0.7016, 0.5641], ["Nd", 0.8004, 0.7594, 0.6896], ["O", 0.9782, 0.8591, 0.6914], ["O", 0.124, 0.9611, 0.9283], ["Nd", 0.5852, 0.7667, 0.6124], ["Nd", 0.0513, 0.5059, 0.5601], ["O", 0.9332, 0.3479, 0.8023], ["O", 0.1529, 0.6276, 0.7012], ["Nd", 0.0164, 0.7744, 0.5043], ["Nd", 0.0002, 0.511, 0.684], ["O", 0.9918, 0.9507, 0.6057], ["Nd", 0.293, 0.5392, 0.6307], ["O", 0.8164, 0.7682, 0.4964], ["O", 0.4389, 0.3515, 0.7728], ["Dy", 0.5349, 0.996, 0.9427], ["Dy", 0.7777, 0.5276, 0.6216], ["O", 0.2304, 0.7288, 0.6228], ["O", 0.6854, 0.6363, 0.9722], ["O", 0.5825, 0.7016, 0.4732], ["O", 0.4385, 0.4636, 0.4973], ["O", 0.444, 0.1718, 0.5757], ["O", 0.8259, 0.0864, 0.5606], ["O", 0.251, 0.5542, 0.5566], ["O", 0.9972, 0.25, 0.5728], ["O", 0.9491, 0.1494, 0.6643], ["Nd", 0.3165, 0.2535, 0.8141], ["O", 0.9707, 0.2, 0.9441], ["Dy", 0.5936, 0.2474, 0.7603], ["O", 0.562, 0.0121, 0.494], ["O", 0.4563, 0.8137, 0.8143], ["O", 0.3584, 0.979, 0.9486], ["O", 0.3733, 0.9156, 0.5539], ["O", 0.8369, 0.3567, 0.982], ["Dy", 0.5759, 0.7981, 0.7656], ["O", 0.2458, 0.0699, 0.8098], ["O", 0.6913, 0.8712, 0.8135], ["O", 0.7461, 0.0427, 0.9464], ["Dy", 0.8409, 0.7807, 0.8322], ["O", 0.8645, 0.5941, 0.8238], ["O", 0.712, 0.8964, 0.6461], ["O", 0.1254, 0.1075, 0.4814], ["O", 0.1757, 0.8866, 0.8513], ["O", 0.9446, 0.8763, 0.7903], ["O", 0.6254, 0.3148, 0.5604], ["Nd", 0.2775, 0.7467, 0.8121], ["O", 0.4146, 0.1742, 0.8676], ["Dy", 0.2785, 0.0136, 0.5123], ["O", 0.165, 0.1718, 0.8726], ["O", 0.9295, 0.9672, 0.4973], ["Nd", 0.3268, 0.0103, 0.7543], ["Dy", 0.0385, 0.2869, 0.633], ["Nd", 0.5525, 0.5285, 0.6916], ["Dy", 0.7849, 0.5999, 0.5251], ["Nd", 0.3437, 0.0364, 0.6143], ["O", 0.2037, 0.6983, 0.4887], ["O", 0.4623, 0.9006, 0.6402], ["Nd", 0.0367, 0.4941, 0.8226], ["O", 0.9036, 0.8904, 0.9764], ["O", 0.8999, 0.6312, 0.7296], ["O", 0.6773, 0.6137, 0.5762], ["O", 0.9624, 0.6813, 0.9411], ["O", 0.6799, 0.4068, 0.8154], ["Nd", 0.0463, 0.7814, 0.6278], ["O", 0.6463, 0.4104, 0.6465], ["Nd", 0.9438, 0.0153, 0.9206], ["O", 0.1459, 0.9003, 0.5265], ["O", 0.1635, 0.3713, 0.7852], ["O", 0.448, 0.1523, 0.6629], ["O", 0.4652, 0.1256, 0.7824], ["Dy", 0.803, 0.26, 0.834], ["Nd", 0.2769, 0.2784, 0.5666], ["O", 0.9119, 0.6473, 0.6424], ["Nd", 0.5268, 0.5076, 0.5557], ["O", 0.7356, 0.7104, 0.8797], ["O", 0.7066, 0.1448, 0.799], ["O", 0.2429, 0.6629, 0.8737], ["O", 0.9842, 0.0996, 0.7582], ["O", 0.8974, 0.3818, 0.7244], ["O", 0.8777, 0.3497, 0.4797], ["Dy", 0.5499, 0.2681, 0.618], ["O", 0.1709, 0.3694, 0.5136], ["O", 0.2166, 0.0971, 0.5642], ["Dy", 0.5105, 0.8331, 0.5188], ["O", 0.5073, 0.9591, 0.8843], ["Dy", 0.496, 0.4959, 0.8065], ["O", 0.678, 0.6465, 0.6594], ["Dy", 0.0319, 0.2812, 0.7502], ["Nd", 0.7994, 0.7628, 0.9383], ["Nd", 0.2988, 0.2656, 0.6862], ["O", 0.3885, 0.4084, 0.8538], ["Dy", 0.7684, 0.2937, 0.6821], ["O", 0.5547, 0.5852, 0.8584], ["Dy", 0.7497, 0.9866, 0.5167], ["Nd", 0.4959, 0.3132, 0.9039], ["O", 0.9241, 0.8562, 0.8836], ["O", 0.6629, 0.3849, 0.7264], ["Nd", 0.727, 0.5154, 0.8716], ["O", 0.2162, 0.2258, 0.63], ["O", 0.1206, 0.3579, 0.6997], ["O", 0.6935, 0.1711, 0.6381], ["O", 0.7194, 0.1764, 0.4961]]}, "definitions": "The barrier for holes is the channel's valence edge less the insulator's, and that for electrons is the insulator's conduction edge less the channel's. By our own rule, the glass's valence edge passes over one filled level for every 20 anions, which in oxides usually puts it 0.2 to 0.7 eV under the highest, and with nitrogen can put it further. Its conduction edge passes over up to as many empty levels that are spread over fewer than ten atoms.", "run_times": ["r²SCAN and HSE06 on the channel's crystal in our DFT code (8 atoms): 52 s on 16 vCPUs (AMD EPYC).", "melt, quench and vibrations of the glass with PET-MAD, 6 runs (100 atoms): 1,893 to 3,154 s each on 4 vCPUs (AMD EPYC).", "r²SCAN relaxation of the glass in our DFT code, 6 runs (100 atoms): 210 to 644 s each on 16 vCPUs (Intel Xeon).", "levels of the glass in our DFT code, once with HSE06 and twice with dielectric-dependent PBE0, 6 runs (100 atoms): 318 to 732 s each on 16 vCPUs (Intel Xeon).", "melt and quench of the insulator on the channel with PET-MAD, 10 runs (240 atoms): 828 to 2,774 s each on 16 vCPUs (AMD EPYC, Intel Xeon).", "r²SCAN relaxation of the stack in our DFT code, 10 runs (240 atoms): 406 to 1,346 s each on 16 vCPUs (AMD EPYC, Intel Xeon)."]}